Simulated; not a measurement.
{"step": "(Cp)* → cyclo[CCHCHCHCH]* + H*", "abbreviations": {"Cp": "cyclopentadienyl, C5H5"}, "face": "η₂-CuAl(001)", "about": "Part of a network of reactions for the thermal atomic layer deposition of CuAl on itself. The slab was cut from the crystal at rev-vdW-DF2's lattice (a = 12.064, b = 4.085, c = 6.914 Å), and is 11.3 Å thick, with its lowest 70% of atoms held and Al and Cu outermost. That cell is monoclinic, with β = 124.9°. In rev-vdW-DF2 it had the lowest surface energy of 43 endings of 6 low-index faces that aren't polar, each in its smallest cell, at chemical potentials midway between those of the film's equilibria with its two neighbouring solids. In rev-vdW-DF2's tests of this slab with Cl, CO and an adatom, a finer k-mesh than the energies' moved an energy of adsorption by up to 0.02 eV (1.6%), a wider cell (where the site was the same) by 0.01 eV (1.1%), and more held layers by 0.05 eV (3.6%), where the percentages are of those energies' mean size. The film is taken to be this form of the crystal, though it may grow in another, or be amorphous.", "method": "Plane-wave PAW DFT in our DFT code. rev-vdW-DF2 made the structures and vibrations, from starts that learned potentials proposed, and r²SCAN+rVV10, optB88-vdW and RPBE are single points on those structures. optB88-vdW is close kin to rev-vdW-DF2, so their agreement shows little, and RPBE has no dispersion, so it binds large fragments too weakly. A star marks what is adsorbed. Each fragment is alone in its cell on a clean face, where a film that grows is crowded and rough. Energies are electronic, with no zero-point energy unless they say so. The slab is Al60Cu55, with its lowest 80 atoms held, in a cell of 1.23 nm² by 30 Å, with a dipole correction. Its k-mesh is 2×2 shifted for structures and 3×3 shifted for energies, which are extrapolated from a Gaussian smearing of 0.2 eV. Each energy had a search for lower electronic states. rev-vdW-DF2's also tested for a magnet, and the other methods have spin only where it found one. Wavenumbers are with the slab held still, so by the reduced mass the stretch of a bond to one of its atoms is too low, by up to about half where that atom is much the lighter. Reactants and products are each at their lowest found, and apart, from runs that aren't among those timed here. Atoms count as bonded within 1.22 times the sum of their covalent radii plus 0.1 Å, and hollows of different stacking aren't told apart.", "search": "The learned potential PET-MAD began 18 scans and 40 guesses with the bonds half made, and refined the lowest, which it also tried at 24 other places. Another learned potential climbed from 32 copies of the lowest tops. DFT tried 4 of the lowest paths, and a lower one may exist. Moves between sites and conformers are taken to be faster than the step. One calculator jumped between all these structures, which is the likely cause of any warning on its trajectory's energy.", "known_errors": ["Against 15 barriers of small molecules on Ru, Rh, Ir and NiAl, derived from measurements (three are those of functionals that match molecular beams, one of them RPBE), the mean absolute error was 0.41 eV (46% of the mean size) in rev-vdW-DF2, 0.50 (55%) in r²SCAN+rVV10, 0.35 (39%) in optB88-vdW and 0.16 (18%) in RPBE. On average rev-vdW-DF2 put the 7 from the gas 0.56 eV (77%) too low, the 5 splittings on the surface 0.29 eV (31%) too low and the 3 recombinations 0.28 eV (22%) too high. In rev-vdW-DF2, 29 differences between them of over 0.2 eV (0.87 on average) were 58% off, and 86% had the right sign. So rev-vdW-DF2 missed our pass mark (0.2 eV and 25%, with differences under 50% off and 85% right in sign). RPBE met it. Trends between faces are barely tested. No measured case had a halogen, a precursor or a large ligand, or was on Mo or a silicide.", "A random 162 steps were searched again on PET-MAD alone, about three times as hard and from another seed. In rev-vdW-DF2 its top was over 0.1 eV lower (about 14% of a typical barrier) in 24, and that much higher in 11. Only 10 of the lower ones were converged saddles that lead to the products, and those were at most 0.5 eV lower.", "As a test of the program alone, VASP made r²SCAN+rVV10 single points on the same structures for 1099 steps of smaller fragments without spin. Its barriers differed from our DFT code's by a mean 0.004 eV (0.6% of their mean size), and by at most 0.03."], "outcome": "The top is a saddle that was converged on DFT's forces, with a negative curvature along its mode. DFT relaxations from its two sides gave the structures before and after it. Those could stop at 0.05 eV/Å, so either may be a shelf and no true minimum.", "top_above_the_reactants_eV": {"rev-vdW-DF2": 1.41, "r²SCAN+rVV10": 1.52, "optB88-vdW": 1.41, "RPBE": 1.37, "range": "0.15 eV, 11% of their mean size (0.11 eV without RPBE)"}, "reaction_energy_eV": {"rev-vdW-DF2": 0.1, "r²SCAN+rVV10": 0.19, "optB88-vdW": 0.0, "RPBE": 0.16, "range": "0.19 eV, 169% of their mean size (0.19 eV without RPBE)", "signs": "too near zero to tell"}, "rates": {"about": "By transition-state theory, at kT/h over the highest in free energy of the top and the two sides, with no tunnelling, diffusion or count of equivalent paths. Where two fragments meet, a constant is per site, and is to be multiplied by both coverages. The adsorbate's atoms vibrate harmonically on a rigid slab, with imaginary modes and those under 50 cm⁻¹ raised to that, which understates the entropy of what is loosely bound.", "°C": [200, 300, 400], "forward": {"rev-vdW-DF2_zero_point_change_to_the_top_eV": -0.2, "rev-vdW-DF2_prefactor_over_the_top_at_300_°C_per_s": "2.6e+12", "log10_rate_constant_per_s": {"rev-vdW-DF2": [-0.6, 1.7, 3.4], "r²SCAN+rVV10": [-1.7, 0.8, 2.6], "optB88-vdW": [-0.5, 1.8, 3.4], "RPBE": [-0.2, 2.1, 3.7], "range": [1.5, 1.3, 1.1], "range_without_RPBE": [1.2, 1.0, 0.8]}}, "backward": {"rev-vdW-DF2_zero_point_change_to_the_top_eV": -0.05, "rev-vdW-DF2_prefactor_over_the_top_at_300_°C_per_s": "1.3e+13", "log10_rate_constant_per_s": {"rev-vdW-DF2": [-0.3, 2.1, 3.7], "r²SCAN+rVV10": [-0.5, 1.9, 3.6], "optB88-vdW": [-1.4, 1.2, 3.0], "RPBE": [0.6, 2.8, 4.4], "range": [2.0, 1.6, 1.4], "range_without_RPBE": [1.1, 0.9, 0.7]}}}, "in_rev-vdW-DF2": {"apart": {"(Cp)*": "C to 1 Al", "cyclo[CCHCHCHCH]*": "C to 1 Al (×3)", "H*": "H to 1 Al"}, "along_the_path": {"before": {"eV_against_the_top_on_the_structures_mesh": -1.38, "parting_C3–H4_Å": 1.1, "bonded": "C to 1 Al (×2)"}, "top": {"eV_against_the_top_on_the_structures_mesh": 0.0, "parting_C3–H4_Å": 1.66, "bonded": "C to 1 Al (×2); H to 1 Al and 1 Cu"}, "after": {"eV_against_the_top_on_the_structures_mesh": -0.93, "parting_C3–H4_Å": 2.8, "bonded": "C to 1 Al (×3); H to 1 Al and 1 Cu"}}, "at_the_top": {"bonds_to_the_slab_Å": {"C1–Al(s)": [2.11], "C3–Al(s)": [2.01], "H4–Cu(s)": [1.77], "H4–Al(s)": [1.89]}, "own_bonds_Å": {"C1–C3": 1.49, "C3–C5": 1.4, "C5–C7": 1.43, "C1–C9": 1.45, "C7–C9": 1.39}, "bader_charge_e": -1.29, "bader_charges_e": {"C1": -0.5, "C3": -0.61, "C5": -0.06, "C7": -0.04, "C9": -0.06}, "work_function_eV": {"clean": 4.09, "with_it": 4.17}, "d_band_centre_of_the_bonded_atoms_when_clean_eV": -3.45, "largest_move_of_a_slab_atom_Å": 0.37, "wavenumbers_cm-1": "1067i 57 88 187 194 214 315 556 622 684 719 753 811 816 830 891 952 1006 1029 1052 1091 1177 1236 1320 1367 1451 2988 3081 3102 3121", "structure_Å": "C1 0.00 0.00 2.02; H2 1.09 -0.14 1.97; C3 -0.56 1.36 1.84; H4 0.78 2.22 1.37; C5 -1.58 1.50 2.80; H6 -2.23 2.36 2.90; C7 -1.69 0.29 3.55; H8 -2.43 0.11 4.33; C9 -0.73 -0.60 3.12; H10 -0.53 -1.58 3.54; Al(s) -0.42 -1.10 0.26; Al(s) -0.62 2.40 0.11; Cu(s) 1.89 2.69 0.07"}}, "run_times": ["a search for a fragment's poses with the learned potential PET-MAD (125 atoms): 845 s on 16 vCPUs (AMD EPYC).", "a search for a step's saddles with the learned potential PET-MAD (125 atoms): 657 s on 16 vCPUs (AMD EPYC).", "rev-vdW-DF2 search for a saddle and its ends in our DFT code, with the learned potential PET-MAD choosing the steps, 2 runs (125 atoms): 867 to 1,241 s each on 16 vCPUs (AMD EPYC, Intel Xeon).", "rev-vdW-DF2 relaxation of a slab in our DFT code (115 atoms): 109 s on 16 vCPUs (Intel Xeon).", "rev-vdW-DF2 single point on a slab in our DFT code, with a search for lower electronic states, 3 runs (115 to 125 atoms): 36 to 521 s each on 16 vCPUs (AMD EPYC).", "r²SCAN+rVV10 single point on a slab in our DFT code, with a search for lower electronic states, 2 runs (115 to 125 atoms): 228 to 253 s each on 16 vCPUs (AMD EPYC).", "optB88-vdW single point on a slab in our DFT code, with a search for lower electronic states, 2 runs (115 to 125 atoms): 135 to 199 s each on 16 vCPUs (Intel Xeon).", "RPBE single point on a slab in our DFT code, with a search for lower electronic states, 2 runs (115 to 125 atoms): 85 to 105 s each on 16 vCPUs (AMD EPYC, Intel Xeon).", "searches for saddles and their ends with a learned potential, and not DFT (125 atoms): 19 s on one shared H100.", "rev-vdW-DF2 force constants of an adsorbate by finite differences in our DFT code, 2 runs (125 atoms): 803 to 2,408 s each on 16 vCPUs (AMD EPYC, Intel Xeon)."]}